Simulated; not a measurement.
{"formula": "CsMo6Se7", "space_group": "R-3", "property": "band gap", "method": {"name": "HSE06, without phonons or spin–orbit coupling", "program": "dft", "known_error": "In our tests HSE06 closed several narrow gaps, of up to 0.3 eV, and an optical one of 0.75 eV. A zero can also be false where the real crystal has a lower symmetry."}, "notes": ["The calculation keeps the crystal's symmetry, so it could miss a gap that needs orbitals or charges to order, or atoms to pair."], "values": {"band_gap_eV": 0.0}, "measured": ["Measured: band gap 0 eV (a metal, no gap)."], "structure": {"cell": {"a": 9.833, "c": 24.632}, "sites": [["Cs", "6c", 0, 0, 0.1256], ["Mo", "18f", 0.0139, 0.1626, 0.5446], ["Mo", "18f", 0.0184, 0.1619, 0.3618], ["Se", "6c", 0, 0, 0.2795], ["Se", "18f", 0.0102, 0.3772, 0.2973], ["Se", "18f", 0.0145, 0.3771, 0.1192]], "relaxed_in": "r²SCAN", "starting_structure": "a calculated one from the Materials Project"}, "ground_state": {"method": "r²SCAN", "program": "dft", "energy_above_hull_meV_per_atom": 8, "band_gap_eV": 0.0, "magnetic_order": "none"}, "notes_on_the_results": {"notes": ["The remaining notes are on the crystal's structure and ground state.", "The ground state's Fermi level lies about 0.4 eV below a gap of about 1.0 eV, with 4 holes between them for every 28 atoms."]}, "run_times": {"this_property": ["HSE06 single point with band energies (28 atoms, 3×3×3 k-mesh, bands at 6 k-points): 4.1 min on 32 vCPUs (AMD EPYC).", "HSE06 single point (28 atoms, 3×3×3 k-mesh): 1.8 min on 32 vCPUs (AMD EPYC).", "Together these used 3.1 vCPU-hours."]}}